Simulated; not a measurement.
{"material": "amorphous SiO₂/largely crystalline HfO₂ with an oxide layer of 75% Zr and 25% P", "family": "dipole layers between amorphous silica and largely crystalline hafnia", "design": {"dopant": "P", "codopant": "Zr", "share": 75}, "added_cations_1e14_per_cm2": {"P": 1.81, "Zr": 5.44}, "method": "Learned potentials made this structure. NEP89 quenched the two films, and PET-MAD relaxed them, and then, with every mass set to 25 u, melted the middle of the stack at 5000 K, held it at 3200 K for 4.5 ps, cooled it to 1400 K in 9 ps and then to 100 K, and relaxed it. r²SCAN at 500 eV (PAW, Γ point, dipole correction) then relaxed it for up to 12 steps, towards 0.12 eV/Å. Atoms tagged 0 stayed where the potentials put them, and those tagged 2 moved as one body. The undoped stacks' and crystalline oxides' values were calculated beforehand in the DFT code, with the same PAW files. A threshold shift is the vacuum step of a blank, which is the same stack with a layer of HfO₂, less this stack's. In trials with P alone, no chain of bonds joined the silica to the hafnia in 3 of 16 cells. The shift of such a cell is that of two separate faces with the oxide between them, and not of a bonded gate stack.", "check_against_measurements": "This method missed its check: for six elements, differences between mean shifts were 0.32 V off, where 0.25 was allowed and predicting no change gives 0.44. That supports a large change's direction, and not its size. The other quantities are unchecked. No measured shift was compared for P. No measured shift was compared for Zr.", "limits": "There is no silicon channel, gate metal or fixed charge, and the layer was put at the interface by hand. The potentials have no explicit long-range electrostatics. PET-MAD's energies favour large dipoles more than r²SCAN's do, so it probably exaggerates differences between layers. The slab's free faces can set its gap. The melt's height is fixed by an assumed volume for each oxide, which the added thickness mostly repeats.", "note": "This is one small glass. Its step scatters from glass to glass by 0.6 to 1.2 V, depending on the layer, so only the mean of many is a prediction. A state's shares are as the DFT code divides it among the atoms, and another division would give other shares.", "zero_of_the_shifts": "The blank only adds HfO₂ to HfO₂, which should shift nothing, yet its vacuum step lies 0.26 ± 0.05 V from that of the stack with no layer, for an unknown cause. So the zero of these shifts is unsure by about that much, and those from the blank were mostly more negative than the measured ones. This layer's mean shift is negative from the blank and positive from the stack with no layer, so the calculation doesn't show which way it moves a threshold.", "threshold_shift_of_all_cells_V": {"mean": -0.114, "standard_error": 0.075, "cells": 125, "mean_from_the_stack_with_no_layer": 0.138}, "r2SCAN": {"vacuum_step_hafnia_less_silica_eV": -1.956, "slab_gap_eV": 3.452, "highest_filled_state_shares": {"O": 0.93, "Si": 0.07, "Hf": 0.0, "Zr": 0.0, "P": 0.0}, "lowest_empty_state_shares": {"O": 0.4, "Si": 0.0, "Hf": 0.6, "Zr": 0.0, "P": 0.0}, "threshold_shift_V": 0.127, "largest_force_left_eV_per_angstrom": 0.095, "dopants": {"P": {"effective_coordination_number": 3.97, "oxygen_bond_angstrom": 1.529, "share_of_its_oxygens_on_Si": 0.12, "share_of_its_oxygens_on_Hf": 0.5}, "Zr": {"effective_coordination_number": 4.78, "oxygen_bond_angstrom": 2.035, "share_of_its_oxygens_on_Si": 0.2, "share_of_its_oxygens_on_Hf": 0.52}}, "Si_O_Si_bridges": 43, "oxygens_on_one_Si": 9, "O_O_bonds": 0}, "structure_from_the_learned_potentials": {"cell_angstrom": [10.5, 10.5, 30.0], "elements": "O O Si O O Si O O O O Si Si O Si O O Si Si Si O Si O O O Si Si O O O O Si Si O O O O Si O O O O O Si O Si Si O Si O O O O Si O O O O O O O O Si O Si Si Si O O Si O O O O O Hf O O O O O O Hf Hf Hf Hf O Hf Hf O O O O O O O Hf O Hf O O O O O O Hf O Hf Hf O O Hf O Hf O O O O O Hf Hf Hf O O Hf O O O Hf O O O Hf Hf O O Hf O O O O Hf Hf O O Zr O O O Zr P Zr O Zr O O O O Zr P O O O O O O Zr O O O", "tags": "1001110011011110011100101001010001101000000101000011000101100111111101012112212121111221111122222121122112221122212211111111222211122122121122221111111111111111111111111", "positions_angstrom": [[3.007, 10.05, 14.792], [4.109, 6.675, 7.628], [1.584, 4.051, 8.151], [3.526, 8.835, 12.54], [9.197, 3.626, 9.911], [0.17, 3.836, 10.631], [2.352, 7.379, 5.874], [8.678, 5.124, 7.768], [0.222, 10.244, 9.758], [1.027, 9.129, 13.347], [1.629, 8.667, 6.595], [2.487, 9.808, 13.314], [8.878, 9.482, 13.58], [0.531, 8.822, 9.335], [1.443, 6.153, 14.886], [1.655, 8.47, 8.221], [7.398, 9.168, 8.684], [7.25, 9.547, 13.841], [10.124, 8.515, 13.696], [2.965, 3.144, 12.227], [3.836, 0.393, 6.453], [2.869, 3.189, 7.683], [6.488, 9.375, 12.408], [0.127, 3.354, 7.987], [3.412, 8.015, 11.147], [7.943, 5.652, 6.404], [7.91, 9.407, 5.584], [10.416, 7.478, 10.0], [6.96, 10.434, 7.764], [3.338, 9.208, 10.006], [5.672, 6.67, 8.047], [6.789, 10.482, 6.143], [5.194, 10.15, 5.903], [2.9, 1.372, 10.236], [7.369, 1.258, 11.822], [5.534, 3.272, 6.809], [0.432, 6.755, 11.369], [0.074, 8.82, 6.107], [6.182, 8.06, 8.743], [6.534, 6.389, 6.716], [7.602, 4.289, 5.532], [2.514, 9.981, 6.201], [3.943, 3.288, 6.453], [5.347, 0.289, 10.361], [9.007, 8.393, 6.31], [6.718, 10.454, 11.194], [3.984, 0.674, 8.058], [2.973, 6.073, 6.622], [8.116, 2.613, 7.434], [3.692, 1.853, 5.699], [0.647, 2.481, 11.367], [1.492, 4.305, 9.751], [9.042, 3.619, 8.282], [3.614, 4.779, 5.799], [7.008, 1.477, 5.499], [7.007, 6.102, 11.524], [8.846, 6.849, 5.757], [4.58, 6.962, 10.805], [5.018, 4.394, 11.268], [8.65, 8.45, 7.908], [5.913, 5.393, 9.016], [3.892, 0.235, 9.649], [2.208, 0.712, 12.616], [2.166, 1.915, 11.573], [4.348, 3.842, 12.631], [5.691, 5.732, 10.672], [0.008, 5.196, 11.543], [3.951, 5.057, 13.637], [7.038, 2.917, 6.268], [7.718, 9.681, 10.148], [1.665, 5.462, 7.373], [5.341, 2.867, 13.431], [0.446, 5.988, 24.495], [9.722, 4.233, 19.112], [2.994, 4.148, 20.362], [8.086, 7.73, 22.486], [5.366, 0.734, 22.681], [2.55, 4.239, 16.543], [8.131, 2.478, 24.441], [3.719, 9.476, 20.762], [0.441, 2.488, 24.5], [5.205, 9.434, 19.079], [2.744, 7.541, 20.393], [10.443, 6.189, 19.046], [5.653, 7.815, 16.217], [0.439, 9.491, 24.501], [6.839, 4.229, 24.068], [7.898, 7.831, 20.332], [9.161, 0.762, 18.769], [4.108, 2.362, 20.84], [6.909, 8.29, 14.807], [5.167, 5.874, 16.836], [8.086, 4.227, 22.483], [8.131, 9.475, 24.447], [5.366, 4.234, 22.678], [1.588, 7.74, 24.072], [0.116, 0.736, 22.684], [2.738, 0.903, 20.425], [2.836, 7.745, 22.485], [6.814, 2.661, 20.051], [0.978, 8.032, 19.685], [8.086, 0.726, 22.488], [5.366, 7.737, 22.68], [1.232, 9.598, 17.32], [2.957, 10.274, 16.679], [0.114, 7.739, 22.686], [4.25, 2.485, 22.967], [6.837, 7.73, 24.071], [3.792, 0.502, 18.697], [6.763, 5.466, 14.667], [1.586, 0.739, 24.076], [8.136, 5.974, 24.441], [9.502, 2.484, 22.97], [7.887, 2.943, 15.43], [5.69, 2.482, 24.495], [2.882, 9.49, 24.446], [6.618, 9.403, 20.602], [1.498, 2.706, 20.624], [7.974, 4.328, 20.226], [10.366, 9.511, 18.777], [10.492, 2.306, 19.333], [4.828, 9.468, 17.001], [4.006, 5.984, 20.892], [7.781, 0.74, 20.298], [2.837, 4.237, 22.482], [2.887, 5.989, 24.436], [2.884, 2.492, 24.444], [9.504, 5.983, 22.969], [0.184, 6.219, 17.036], [3.944, 7.573, 15.324], [6.78, 6.082, 20.532], [9.5, 9.486, 22.973], [6.835, 0.729, 24.073], [9.2, 9.51, 20.76], [5.693, 5.983, 24.492], [4.254, 5.986, 22.964], [9.312, 6.131, 20.788], [0.116, 4.234, 22.684], [6.484, 7.889, 18.381], [1.762, 5.639, 19.74], [1.591, 4.237, 24.07], [4.249, 9.486, 22.971], [5.689, 9.482, 24.499], [2.837, 0.743, 22.489], [8.089, 5.577, 13.184], [0.727, 2.707, 17.439], [6.93, 0.442, 14.522], [8.279, 3.772, 12.805], [5.463, 6.048, 18.959], [0.068, 6.376, 15.517], [3.401, 5.717, 15.337], [0.997, 0.434, 19.686], [5.198, 2.301, 18.685], [5.534, 2.956, 16.93], [2.005, 7.152, 11.35], [7.256, 4.903, 18.331], [2.755, 1.748, 16.34], [6.916, 4.291, 16.321], [2.216, 2.908, 17.166], [2.911, 2.834, 18.557], [6.379, 0.581, 18.79], [9.15, 2.411, 20.861], [4.698, 4.264, 19.245], [3.992, 7.645, 18.877], [9.949, 7.268, 12.626], [7.189, 2.231, 13.606], [10.17, 7.877, 15.219], [9.484, 5.518, 14.919], [9.151, 7.82, 18.702]]}, "structure_after_r2SCAN": {"cell_angstrom": [10.5, 10.5, 30.0], "elements": "O O Si O O Si O O O O Si Si O Si O O Si Si Si O Si O O O Si Si O O O O Si Si O O O O Si O O O O O Si O Si Si O Si O O O O Si O O O O O O O O Si O Si Si Si O O Si O O O O O Hf O O O O O O Hf Hf Hf Hf O Hf Hf O O O O O O O Hf O Hf O O O O O O Hf O Hf Hf O O Hf O Hf O O O O O Hf Hf Hf O O Hf O O O Hf O O O Hf Hf O O Hf O O O O Hf Hf O O Zr O O O Zr P Zr O Zr O O O O Zr P O O O O O O Zr O O O", "tags": "1001110011011110011100101001010001101000000101000011000101100111111101012112212121111221111122222121122112221122212211111111222211122122121122221111111111111111111111111", "positions_angstrom": [[3.123, 10.09, 14.749], [4.109, 6.675, 7.628], [1.584, 4.051, 8.151], [3.557, 8.873, 12.471], [9.212, 3.642, 9.913], [0.182, 3.844, 10.636], [2.352, 7.379, 5.874], [8.678, 5.124, 7.768], [0.257, 10.106, 9.952], [1.122, 9.046, 13.453], [1.629, 8.667, 6.595], [2.532, 9.802, 13.302], [8.98, 9.606, 13.481], [0.529, 8.745, 9.346], [1.538, 6.425, 14.906], [1.655, 8.47, 8.221], [7.398, 9.168, 8.684], [7.364, 9.641, 13.82], [10.148, 8.554, 13.638], [3.052, 3.044, 12.219], [3.836, 0.393, 6.453], [2.869, 3.189, 7.683], [6.533, 9.442, 12.431], [0.127, 3.354, 7.987], [3.433, 8.021, 11.102], [7.943, 5.652, 6.404], [7.91, 9.407, 5.584], [10.407, 7.349, 9.9], [6.96, 10.434, 7.764], [3.409, 9.173, 9.935], [5.672, 6.67, 8.047], [6.789, 10.482, 6.143], [5.194, 10.15, 5.903], [2.871, 1.315, 10.227], [7.364, 1.318, 11.785], [5.534, 3.272, 6.809], [0.438, 6.751, 11.318], [0.074, 8.82, 6.107], [6.182, 8.06, 8.743], [6.534, 6.389, 6.716], [7.602, 4.289, 5.532], [2.514, 9.981, 6.201], [3.943, 3.288, 6.453], [5.346, 0.312, 10.377], [9.007, 8.393, 6.31], [6.729, 10.489, 11.183], [3.984, 0.674, 8.058], [2.973, 6.073, 6.622], [8.116, 2.613, 7.434], [3.692, 1.853, 5.699], [0.67, 2.501, 11.38], [1.501, 4.31, 9.751], [9.042, 3.619, 8.282], [3.614, 4.779, 5.799], [7.008, 1.477, 5.499], [7.021, 6.117, 11.507], [8.846, 6.849, 5.757], [4.573, 6.925, 10.814], [5.07, 4.36, 11.258], [8.65, 8.45, 7.908], [5.913, 5.393, 9.016], [3.907, 0.222, 9.635], [2.129, 0.679, 12.616], [2.167, 1.877, 11.565], [4.386, 3.826, 12.618], [5.702, 5.72, 10.664], [0.039, 5.2, 11.565], [3.924, 5.07, 13.558], [7.038, 2.917, 6.268], [7.716, 9.693, 10.146], [1.665, 5.462, 7.373], [5.414, 2.957, 13.497], [0.378, 6.08, 24.405], [9.684, 4.328, 19.053], [2.956, 4.248, 20.261], [8.018, 7.822, 22.396], [5.297, 0.826, 22.591], [2.522, 4.351, 16.396], [8.062, 2.57, 24.351], [3.68, 9.567, 20.677], [0.372, 2.581, 24.41], [5.179, 9.524, 19.003], [2.697, 7.635, 20.297], [10.407, 6.281, 18.96], [5.729, 7.898, 16.113], [0.37, 9.583, 24.411], [6.77, 4.321, 23.978], [7.852, 7.923, 20.227], [9.12, 0.847, 18.666], [4.046, 2.443, 20.75], [7.088, 8.405, 14.822], [5.128, 5.981, 16.777], [8.018, 4.319, 22.393], [8.062, 9.567, 24.357], [5.297, 4.326, 22.588], [1.52, 7.832, 23.982], [0.047, 0.828, 22.594], [2.683, 0.983, 20.338], [2.768, 7.838, 22.395], [6.781, 2.742, 19.986], [0.929, 8.121, 19.596], [8.018, 0.818, 22.398], [5.297, 7.829, 22.59], [1.235, 9.709, 17.242], [2.964, 10.394, 16.616], [0.045, 7.831, 22.595], [4.182, 2.577, 22.877], [6.768, 7.822, 23.981], [3.747, 0.597, 18.604], [6.868, 5.631, 14.679], [1.518, 0.831, 23.985], [8.067, 6.066, 24.351], [9.433, 2.576, 22.88], [7.908, 3.043, 15.417], [5.621, 2.574, 24.405], [2.813, 9.583, 24.356], [6.578, 9.503, 20.534], [1.468, 2.8, 20.476], [7.928, 4.422, 20.138], [10.339, 9.602, 18.669], [10.44, 2.396, 19.223], [4.808, 9.492, 16.929], [3.953, 6.087, 20.808], [7.751, 0.828, 20.202], [2.769, 4.329, 22.392], [2.818, 6.081, 24.346], [2.816, 2.584, 24.354], [9.435, 6.075, 22.879], [0.132, 6.252, 16.955], [4.178, 7.623, 15.035], [6.738, 6.168, 20.461], [9.431, 9.578, 22.883], [6.767, 0.821, 23.982], [9.157, 9.6, 20.666], [5.625, 6.075, 24.402], [4.185, 6.078, 22.874], [9.269, 6.232, 20.699], [0.047, 4.326, 22.594], [6.474, 7.969, 18.376], [1.741, 5.741, 19.621], [1.523, 4.329, 23.98], [4.181, 9.578, 22.881], [5.62, 9.574, 24.409], [2.768, 0.835, 22.399], [8.157, 5.632, 13.136], [0.722, 2.84, 17.366], [7.059, 0.53, 14.518], [8.343, 3.827, 12.766], [5.414, 6.152, 18.892], [0.106, 6.431, 15.434], [3.464, 5.828, 15.239], [0.937, 0.515, 19.626], [5.159, 2.399, 18.621], [5.48, 3.045, 16.867], [1.993, 7.207, 11.298], [7.225, 4.995, 18.258], [2.718, 1.852, 16.239], [6.889, 4.36, 16.27], [2.204, 3.034, 17.052], [2.934, 2.99, 18.428], [6.336, 0.672, 18.711], [9.12, 2.489, 20.775], [4.712, 4.357, 19.231], [3.95, 7.739, 18.794], [9.955, 7.335, 12.539], [7.265, 2.295, 13.57], [10.039, 7.876, 15.144], [9.695, 5.469, 14.733], [9.121, 7.913, 18.599]]}, "run_times": ["melt and quench of 2 cells with the learned potential PET-MAD, 64 runs (169 atoms): 2,249 to 5,240 s each on 4 vCPUs (AMD EPYC, Intel Xeon).", "r²SCAN relaxation, 126 runs (169 atoms): 118 to 813 s each on 16 vCPUs (AMD EPYC, Intel Xeon).", "HSE06 single point, 3 runs (169 atoms): 500 to 731 s each on 16 vCPUs (AMD EPYC)."]}